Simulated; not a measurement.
{"formula": "CaLa2HfP4", "space_group": "P2/m", "property": "orbital make-up of the electronic states", "method": {"name": "r²SCAN, with Löwdin's projections of the states", "program": "our DFT code", "known_error": "In our tests on 61 crystals, our DFT code and VASP agreed within 0.05 eV on a centre and 1 point on a share nine times in ten, but another choice of orbitals often changes a share by 10 to 60% of itself, and typically moves a centre by 0.1 eV, or by 0.3 for an early metal's d and 0.7 for a metal's p."}, "notes": ["Our DFT code projects the states on free atoms' orbitals, made orthogonal by Löwdin's method, and our own script averages over energy, so counts and shares are approximate.", "A shell's centre is the mean energy of the middle 80% of its filled states, over all its element's atoms, and its marks are the means around their 10% and 90% points. Its count includes its share of the bonds, so a formally empty shell has one too.", "Energies are from the Fermi level, and states are counted down to −12 eV, or −17 for La 5d, Hf 5d and P 3p. A shell may have gaps between its marks, so its centre is a mean and needn't be a level. Weight in a distant band can pull a mark far out, and the centre too.", "Densities of states are of both spins, and are converged to about 5%, except beside narrow peaks and in dips. Those at the Fermi level are averaged over about 0.1 eV, so beside a steep edge they take in its tail.", "The rest of the states lies in shells that aren't named, such as most elements' outer s, or in no orbital, as between the atoms. Most metals' empty p shells aren't projected on, so their neighbours' counts and shares take in part of that weight.", "The empty d shell of Ca is projected on for the shares, and not for the counts.", "The d shells of Ca and La are wide enough to take in part of the neighbours' states, so their weight in the filled states and at the Fermi level can be too high.", "The f shell of La is empty in the free atom, so its count is mixed in from other states, and its weight in the filled states and at the Fermi level depends much on the projection.", "These states are calculated without spin–orbit coupling, which would split Hf 5d."], "values": {"filled_shells": {"La 5d": {"electrons_per_atom": 2.0, "centre_eV": null, "lower_mark_eV": null, "upper_mark_eV": -0.9}, "La 4f": {"electrons_per_atom": 0.2, "centre_eV": -1.36, "lower_mark_eV": -4.8, "upper_mark_eV": -0.4}, "Hf 5d": {"electrons_per_atom": 2.7, "centre_eV": null, "lower_mark_eV": null, "upper_mark_eV": -1.2}, "P 3p": {"electrons_per_atom": 4.1, "centre_eV": -1.93, "lower_mark_eV": -3.4, "upper_mark_eV": -0.7}}, "states_at_the_fermi_level_per_eV_per_atom": 0.11, "mean_states_per_eV_per_atom_in_ranges_from_the_fermi_level": {"−1.5 to 0 eV": 0.66, "−0.3 to 0 eV": 0.13, "0 to 0.3 eV": 0.096, "0 to 1.5 eV": 0.21}, "shares_at_the_fermi_level_percent": {"P 3p": 48, "La 5d": 23, "Hf 5d": 15, "La 4f": 7, "Ca 3d": 4, "the rest": 3}, "states_at_the_fermi_level_per_eV_per_atom_of_its_element": {"Ca 3d": 0.033, "La 5d": 0.1, "La 4f": 0.029, "Hf 5d": 0.14, "P 3p": 0.11}}, "structure": {"cell": {"a": 7.02, "b": 4.083, "c": 7.126, "beta": 109.16}, "sites": [["Ca", "1a", 0, 0, 0], ["La", "1e", 0.5, 0.5, 0], ["La", "1g", 0.5, 0, 0.5], ["Hf", "1f", 0, 0.5, 0.5], ["P", "2m", 0.2222, 0, 0.7276], ["P", "2n", 0.2305, 0.5, 0.2621]], "relaxed_in": "r²SCAN", "starting_structure": "a calculated one from the Alexandria database"}, "ground_state": {"method": "r²SCAN", "program": "our DFT code", "energy_above_hull_meV_per_atom": 89, "magnetic_order": "none"}, "notes_on_the_results": {"notes": ["Part of La 5d lies far down, among the s bands, which pull its lower mark down to −9.2 eV, and can pull its centre too, which comes out at −2.72 eV, so neither is given as a value.", "Part of Hf 5d lies far down, among the s bands, which pull its lower mark down to −8.2 eV, and can pull its centre too, which comes out at −2.73 eV, so neither is given as a value.", "Within 1.5 eV of the Fermi level the density of states, per eV and atom and averaged over about 0.1 eV, is highest (1.12) at the lower end of that range. Within 1.5 eV of the Fermi level it is lowest (0.091) at +0.05 eV."]}, "run_times": {"this_property": ["Our DFT code, r²SCAN single point with density of states, 2 runs (8 atoms, 324 k-points, 1,600-point k-mesh for the density of states): 37 to 39 s each on 16 vCPUs (AMD EPYC).", "Of these, the runs added for the analysis of the shells (methods run: r²SCAN) used 10 vCPU-minutes.", "Of these, the runs added for the analysis of the Fermi level (methods run: r²SCAN) used 9.9 vCPU-minutes.", "A calculation may also rest on runs that weren't added for it."]}}